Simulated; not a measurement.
{"material": "amorphous SiO₂/largely crystalline HfO₂ with an oxide layer of 75% W and 25% Na", "family": "dipole layers between amorphous silica and largely crystalline hafnia", "design": {"dopant": "W", "codopant": "Na", "share": 25}, "added_cations_1e14_per_cm2": {"Na": 1.81, "W": 5.44}, "method": "Learned potentials made this structure. NEP89 quenched the two films, and PET-MAD relaxed them, and then, with every mass set to 25 u, melted the middle of the stack at 5000 K, held it at 3200 K for 4.5 ps, cooled it to 1400 K in 9 ps and then to 100 K, and relaxed it. r²SCAN at 500 eV (PAW, Γ point, dipole correction) then relaxed it for up to 12 steps, towards 0.12 eV/Å. Atoms tagged 0 stayed where the potentials put them, and those tagged 2 moved as one body. The undoped stacks' and crystalline oxides' values were calculated beforehand in the DFT code, with the same PAW files. A threshold shift is the vacuum step of a blank, which is the same stack with a layer of HfO₂, less this stack's.", "check_against_measurements": "This method missed its check: for six elements, differences between mean shifts were 0.32 V off, where 0.25 was allowed and predicting no change gives 0.44. That supports a large change's direction, and not its size. The other quantities are unchecked. No measured shift was compared for Na. No measured shift was compared for W.", "limits": "There is no silicon channel, gate metal or fixed charge, and the layer was put at the interface by hand. The potentials have no explicit long-range electrostatics. PET-MAD's energies favour large dipoles more than r²SCAN's do, so it probably exaggerates differences between layers. The slab's free faces can set its gap. The melt's height is fixed by an assumed volume for each oxide, which the added thickness mostly repeats.", "note": "This is one small glass. Its step scatters from glass to glass by 0.6 to 1.2 V, depending on the layer, so only the mean of many is a prediction. A state's shares are as the DFT code divides it among the atoms, and another division would give other shares.", "zero_of_the_shifts": "The blank only adds HfO₂ to HfO₂, which should shift nothing, yet its vacuum step lies 0.26 ± 0.05 V from that of the stack with no layer, for an unknown cause. So the zero of these shifts is unsure by about that much, and those from the blank were mostly more negative than the measured ones.", "threshold_shift_of_all_cells_V": {"mean": -0.614, "standard_error": 0.08, "cells": 126, "mean_from_the_stack_with_no_layer": -0.355}, "r2SCAN": {"vacuum_step_hafnia_less_silica_eV": 0.742, "slab_gap_eV": 2.561, "highest_filled_state_shares": {"O": 0.94, "Si": 0.0, "Hf": 0.06, "W": 0.0, "Na": 0.0}, "lowest_empty_state_shares": {"O": 0.39, "Si": 0.01, "Hf": 0.05, "W": 0.53, "Na": 0.01}, "threshold_shift_V": -2.648, "largest_force_left_eV_per_angstrom": 0.929, "dopants": {"Na": {"effective_coordination_number": 4.8, "oxygen_bond_angstrom": 2.462, "share_of_its_oxygens_on_Si": 0.4, "share_of_its_oxygens_on_Hf": 0.5}, "W": {"effective_coordination_number": 4.25, "oxygen_bond_angstrom": 1.823, "share_of_its_oxygens_on_Si": 0.15, "share_of_its_oxygens_on_Hf": 0.59}}, "Si_O_Si_bridges": 45, "oxygens_on_one_Si": 6, "O_O_bonds": 0}, "structure_from_the_learned_potentials": {"cell_angstrom": [10.5, 10.5, 30.0], "elements": "O O O O O Si O Si O O O O Si O Si O Si O Si O O O O Si O Si Si Si O Si O O O Si O Si Si O Si Si O O Si O O Si O Si O O O O O O O Si Si O O O O Si O O O O O O Si O O Si O Hf O O O O Hf Hf O O Hf O O Hf O O Hf O Hf O O O O O Hf O Hf O O O O O O O Hf O O O Hf Hf Hf O O Hf O Hf Hf O O O Hf Hf Hf O O O O O O Hf Hf Hf O O Hf O O O O O O Hf O O O O O O O O O O O O W Na W O W W W O O O Na O O W O", "tags": "000101110101011001100000000101101110000000101101110011000101111110111101122221211211221121212222121122221221211221121212221111222112111211111212111111111111111111111111111", "positions_angstrom": [[1.98, 3.914, 7.865], [7.871, 2.614, 7.983], [5.545, 5.747, 6.487], [5.222, 8.17, 10.405], [4.013, 0.08, 5.907], [2.197, 2.19, 11.239], [3.265, 2.709, 10.135], [0.517, 4.705, 11.613], [9.98, 6.447, 5.105], [8.149, 2.898, 13.256], [4.756, 4.007, 8.255], [1.901, 2.358, 17.289], [0.583, 4.335, 8.595], [7.238, 9.528, 9.644], [3.912, 8.718, 11.183], [0.914, 9.46, 8.844], [7.845, 2.907, 6.368], [0.982, 3.181, 11.597], [2.096, 10.476, 9.422], [8.814, 4.104, 5.847], [8.344, 1.584, 5.532], [6.611, 7.559, 8.164], [1.002, 4.284, 5.451], [5.262, 9.753, 6.523], [1.362, 9.98, 6.331], [8.335, 0.04, 6.055], [10.143, 5.045, 5.946], [8.531, 1.957, 12.017], [5.351, 8.254, 5.899], [5.488, 4.607, 12.321], [7.477, 0.76, 11.679], [2.798, 0.661, 8.158], [9.653, 4.988, 12.442], [8.251, 10.275, 10.614], [3.008, 1.868, 12.592], [9.176, 7.733, 5.744], [5.084, 4.227, 6.685], [10.095, 8.07, 7.04], [2.203, 3.553, 6.277], [0.196, 9.522, 7.396], [6.27, 3.27, 6.117], [4.989, 9.603, 8.11], [3.761, 2.563, 13.909], [9.394, 0.018, 7.31], [9.068, 0.782, 9.632], [4.224, 3.964, 9.761], [2.123, 1.965, 5.972], [3.075, 6.022, 11.461], [8.499, 7.321, 17.329], [3.29, 5.265, 10.04], [6.756, 10.362, 6.394], [8.835, 9.25, 5.126], [2.788, 7.558, 11.117], [4.438, 5.84, 12.284], [10.26, 2.956, 8.767], [2.582, 0.539, 6.559], [6.294, 7.138, 6.617], [3.297, 9.834, 10.228], [7.734, 7.048, 5.936], [5.471, 3.977, 10.808], [8.522, 2.969, 10.706], [8.323, 4.514, 13.266], [6.972, 5.156, 12.666], [1.739, 5.548, 12.244], [1.435, 0.946, 10.526], [10.331, 5.324, 7.548], [4.119, 9.262, 12.667], [0.458, 5.162, 10.019], [8.871, 2.328, 9.238], [4.98, 3.495, 13.38], [3.7, 4.014, 5.869], [5.975, 8.724, 9.092], [8.424, 4.797, 14.868], [1.78, 7.389, 23.367], [5.277, 0.706, 24.895], [0.029, 1.02, 23.068], [5.276, 3.513, 24.833], [6.705, 3.861, 16.993], [8.78, 2.139, 23.362], [3.32, 9.135, 20.711], [1.39, 0.057, 14.117], [1.777, 0.706, 24.89], [3.752, 3.558, 20.727], [6.976, 7.193, 19.432], [5.281, 8.766, 24.841], [5.28, 7.39, 23.372], [1.942, 7.649, 21.244], [3.389, 7.773, 19.167], [3.53, 10.055, 24.466], [0.607, 4.679, 15.665], [0.031, 10.057, 24.464], [3.428, 10.492, 18.921], [3.529, 1.021, 23.075], [8.78, 5.954, 24.892], [5.275, 5.953, 24.895], [7.033, 8.798, 22.89], [9.017, 0.73, 18.529], [0.029, 6.273, 23.073], [7.013, 3.226, 20.729], [1.811, 2.772, 20.894], [1.778, 5.953, 24.888], [3.529, 6.273, 23.072], [1.776, 3.514, 24.827], [7.029, 6.274, 23.079], [9.173, 4.994, 17.68], [3.523, 3.543, 22.878], [0.027, 4.802, 24.457], [5.177, 7.652, 21.199], [0.029, 8.794, 22.887], [3.802, 8.918, 15.811], [10.287, 3.559, 20.745], [3.525, 4.803, 24.459], [5.278, 2.139, 23.366], [8.419, 4.573, 20.163], [4.214, 6.455, 14.757], [7.031, 10.056, 24.471], [5.247, 2.26, 21.302], [1.778, 2.138, 23.359], [7.091, 8.741, 20.767], [1.782, 8.764, 24.836], [8.778, 3.515, 24.831], [0.024, 3.544, 22.874], [3.368, 10.059, 14.288], [0.108, 6.401, 16.769], [1.718, 6.553, 19.599], [8.284, 9.98, 19.826], [7.027, 3.547, 22.88], [7.029, 1.024, 23.081], [8.781, 8.766, 24.844], [1.351, 4.994, 18.026], [2.705, 3.324, 14.832], [7.027, 4.804, 24.464], [8.921, 6.442, 19.545], [5.039, 6.479, 19.508], [8.711, 7.505, 21.221], [8.784, 0.707, 24.892], [1.697, 1.145, 19.255], [8.98, 2.261, 16.761], [0.096, 7.294, 18.618], [3.277, 5.308, 19.943], [5.565, 0.454, 17.384], [3.538, 8.797, 22.885], [0.368, 0.066, 18.233], [8.78, 7.392, 23.372], [5.46, 10.055, 20.253], [9.925, 1.207, 12.414], [0.749, 8.48, 12.662], [9.207, 9.761, 14.319], [8.75, 2.316, 21.325], [7.02, 8.234, 15.126], [3.962, 2.418, 19.052], [10.007, 7.633, 15.307], [10.304, 2.247, 19.253], [4.278, 1.224, 14.658], [9.294, 9.351, 11.412], [5.173, 6.846, 17.468], [5.139, 0.916, 18.956], [0.408, 0.954, 16.044], [3.826, 7.1, 16.277], [2.013, 7.088, 16.597], [2.077, 4.005, 16.584], [10.408, 9.943, 13.065], [8.334, 3.906, 16.522], [3.586, 4.926, 16.79], [1.884, 10.486, 20.844], [6.874, 1.835, 19.217], [0.322, 7.765, 10.537], [8.5, 10.097, 16.878], [5.611, 4.658, 20.292], [8.481, 8.511, 15.974], [0.21, 5.489, 20.451]]}, "structure_after_r2SCAN": {"cell_angstrom": [10.5, 10.5, 30.0], "elements": "O O O O O Si O Si O O O O Si O Si O Si O Si O O O O Si O Si Si Si O Si O O O Si O Si Si O Si Si O O Si O O Si O Si O O O O O O O Si Si O O O O Si O O O O O O Si O O Si O Hf O O O O Hf Hf O O Hf O O Hf O O Hf O Hf O O O O O Hf O Hf O O O O O O O Hf O O O Hf Hf Hf O O Hf O Hf Hf O O O Hf Hf Hf O O O O O O Hf Hf Hf O O Hf O O O O O O Hf O O O O O O O O O O O O W Na W O W W W O O O Na O O W O", "tags": "000101110101011001100000000101101110000000101101110011000101111110111101122221211211221121212222121122221221211221121212221111222112111211111212111111111111111111111111111", "positions_angstrom": [[1.98, 3.914, 7.865], [7.871, 2.614, 7.983], [5.545, 5.747, 6.487], [5.154, 8.112, 10.367], [4.013, 0.08, 5.907], [2.159, 2.217, 11.236], [3.185, 2.784, 10.113], [0.472, 4.707, 11.594], [9.98, 6.447, 5.105], [8.157, 2.95, 13.261], [4.756, 4.007, 8.255], [1.988, 2.597, 17.34], [0.583, 4.335, 8.595], [7.191, 9.517, 9.711], [3.892, 8.718, 11.186], [0.914, 9.46, 8.844], [7.845, 2.907, 6.368], [0.919, 3.18, 11.587], [2.089, 10.482, 9.426], [8.814, 4.104, 5.847], [8.344, 1.584, 5.532], [6.611, 7.559, 8.164], [1.002, 4.284, 5.451], [5.262, 9.753, 6.523], [1.362, 9.98, 6.331], [8.335, 0.04, 6.055], [10.143, 5.045, 5.946], [8.54, 1.968, 12.056], [5.351, 8.254, 5.899], [5.432, 4.614, 12.357], [7.471, 0.785, 11.699], [2.798, 0.661, 8.158], [9.595, 5.03, 12.36], [8.233, 10.292, 10.642], [2.99, 1.907, 12.568], [9.176, 7.733, 5.744], [5.084, 4.227, 6.685], [10.095, 8.07, 7.04], [2.203, 3.553, 6.277], [0.196, 9.522, 7.396], [6.27, 3.27, 6.117], [4.989, 9.603, 8.11], [3.705, 2.572, 13.921], [9.394, 0.018, 7.31], [9.019, 0.774, 9.607], [4.189, 4.009, 9.76], [2.123, 1.965, 5.972], [3.026, 6.04, 11.463], [8.264, 8.085, 17.842], [3.288, 5.346, 10.012], [6.756, 10.362, 6.394], [8.835, 9.25, 5.126], [2.729, 7.591, 11.181], [4.345, 5.824, 12.335], [10.26, 2.956, 8.767], [2.582, 0.539, 6.559], [6.294, 7.138, 6.617], [3.286, 9.833, 10.225], [7.734, 7.048, 5.936], [5.405, 4.001, 10.83], [8.527, 2.961, 10.714], [8.288, 4.568, 13.24], [6.926, 5.166, 12.622], [1.694, 5.54, 12.225], [1.425, 0.954, 10.52], [10.331, 5.324, 7.548], [4.164, 9.278, 12.648], [0.457, 5.167, 10.0], [8.865, 2.33, 9.25], [4.954, 3.481, 13.4], [3.7, 4.014, 5.869], [5.959, 8.712, 9.105], [8.456, 4.974, 14.789], [1.806, 7.919, 23.48], [5.303, 1.236, 25.008], [0.055, 1.55, 23.182], [5.302, 4.044, 24.946], [6.896, 4.398, 17.094], [8.806, 2.669, 23.476], [3.386, 9.648, 20.837], [1.428, -0.046, 14.085], [1.803, 1.237, 25.003], [3.77, 4.034, 20.863], [6.93, 7.574, 19.686], [5.307, 9.297, 24.954], [5.306, 7.92, 23.485], [1.94, 8.182, 21.347], [3.439, 8.266, 19.288], [3.556, 10.585, 24.58], [0.551, 4.696, 15.786], [0.057, 10.587, 24.578], [3.459, 10.986, 19.119], [3.555, 1.551, 23.188], [8.806, 6.484, 25.006], [5.301, 6.483, 25.008], [7.059, 9.328, 23.003], [9.098, 1.209, 18.631], [0.055, 6.803, 23.186], [7.049, 3.776, 20.843], [1.824, 3.256, 21.035], [1.804, 6.483, 25.001], [3.555, 6.804, 23.186], [1.802, 4.044, 24.941], [7.055, 6.804, 23.193], [9.307, 5.649, 17.614], [3.549, 4.073, 22.991], [0.053, 5.333, 24.57], [5.16, 8.194, 21.34], [0.055, 9.324, 23.0], [3.958, 8.738, 15.659], [10.315, 4.065, 20.847], [3.551, 5.333, 24.572], [5.304, 2.669, 23.479], [8.432, 5.076, 20.126], [5.215, 6.402, 14.739], [7.056, 10.586, 24.584], [5.286, 2.752, 21.401], [1.804, 2.668, 23.472], [7.127, 9.199, 20.887], [1.808, 9.295, 24.949], [8.804, 4.045, 24.944], [0.05, 4.074, 22.987], [3.422, 10.005, 14.311], [0.528, 6.662, 16.69], [1.78, 7.088, 19.745], [8.218, 10.448, 19.83], [7.053, 4.078, 22.993], [7.055, 1.554, 23.194], [8.807, 9.296, 24.958], [1.694, 5.314, 17.971], [2.619, 3.381, 14.769], [7.053, 5.334, 24.577], [8.968, 6.954, 19.551], [5.032, 6.949, 19.699], [8.795, 8.022, 21.264], [8.81, 1.238, 25.005], [1.736, 1.589, 19.476], [9.097, 2.757, 16.956], [0.325, 7.659, 18.427], [3.25, 5.796, 20.13], [5.606, 0.889, 17.595], [3.564, 9.327, 22.998], [0.42, 0.485, 18.459], [8.806, 7.923, 23.486], [5.495, 10.577, 20.445], [9.917, 1.2, 12.444], [0.523, 8.32, 12.811], [9.188, 9.836, 14.363], [8.772, 2.863, 21.427], [6.914, 8.74, 15.506], [3.986, 2.913, 19.174], [9.764, 7.777, 15.626], [10.359, 2.739, 19.376], [4.194, 1.238, 14.698], [9.302, 9.37, 11.402], [5.168, 6.958, 17.613], [5.205, 1.429, 19.152], [0.421, 1.15, 16.119], [4.227, 6.88, 16.055], [2.304, 6.9, 15.856], [2.159, 4.174, 16.559], [10.376, 9.904, 13.112], [8.509, 4.389, 16.578], [3.824, 4.962, 16.507], [1.903, 10.968, 21.052], [6.887, 2.377, 19.342], [0.231, 7.726, 10.64], [8.753, 10.671, 16.859], [5.582, 5.159, 20.498], [8.423, 8.929, 16.297], [0.23, 5.984, 20.436]]}, "run_times": ["melt and quench of 2 cells with the learned potential PET-MAD, 64 runs (171 atoms): 2,325 to 6,696 s each on 4 vCPUs (AMD EPYC, Intel Xeon).", "r²SCAN relaxation, 127 runs (171 atoms): 141 to 1,203 s each on 16 vCPUs (AMD EPYC, Intel Xeon).", "HSE06 single point, 4 runs (171 atoms): 728 to 1,085 s each on 16 vCPUs (AMD EPYC, Intel Xeon)."]}